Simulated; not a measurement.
{"formula": "LaFeNi2", "space_group": "R-3m", "property": "Bader charges", "method": {"name": "r²SCAN, with Bader's analysis of the density", "program": "our DFT code", "known_error": "In our tests on over 100 crystals, our DFT code's and VASP's mean charges of an element differed by 0.01 e in the median, and by about 0.3 e at most, in perchlorates, where our DFT code's match a calculation with all the electrons."}, "notes": ["A Bader charge is not an oxidation state: in a salt it's usually smaller, and in an alloy it also counts how the atoms share the space.", "Our own script averages the atoms' charges, and gives any maximum of the density on a bond between two like atoms of a non-metal or metalloid to those atoms.", "Electrons between the atoms, as in an electride, count as an atom's unless the density has a maximum there.", "The remaining notes are on the crystal's structure and ground state.", "r²SCAN puts the magnetic metals Cr, Fe and Co too low in energy beside many of their compounds, so one that has been made can seem unstable, most of all where that element is among its competing phases.", "r²SCAN can give a metal moments that are too large, or that the real one lacks, and can choose the wrong order."], "values": {"mean_charges_e": {"La": 1.41, "Fe": 0.02, "Ni": -0.71}, "mean_basin_volumes_Å3": {"La": 22.8, "Fe": 15.8, "Ni": 16.4}}, "structure": {"cell": {"a": 4.101, "c": 14.698}, "sites": [["La", "3a", 0, 0, 0], ["Fe", "3b", 0, 0, 0.5], ["Ni", "6c", 0, 0, 0.1939]], "relaxed_in": "r²SCAN", "starting_structure": "a calculated one from the Alexandria database"}, "ground_state": {"method": "r²SCAN", "program": "our DFT code", "energy_above_hull_meV_per_atom": 35, "magnetic_order": "antiferromagnetic"}, "run_times": {"this_property": ["Our DFT code, r²SCAN single point with Bader charges (8 atoms, 722 k-points, spin-polarised): 37 s on 16 vCPUs (AMD EPYC)."]}}